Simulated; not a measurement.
{"material": "amorphous Hf₄₂Al₄₀Zr₁₈ oxide", "family": "amorphous high-κ oxides", "design": {"base": "Hf", "second": "Al", "second_percent": 40, "third": "Zr", "third_percent": 18, "fourth": null, "fourth_percent": 0, "nitrogen": 0}, "nominal_atomic_percent": {"Al": 14.29, "Hf": 15.0, "O": 64.29, "Zr": 6.43}, "method": "One cell of this glass, which learned potentials quenched from the melt and DFT then relaxed. One cell's values scatter about the glass's. Springs kept the hot anions from pairing. So fast a quench leaves more disorder than a real glass has, and the composition may really crystallise or unmix. VASP then calculated the cells in r²SCAN+rVV10 at one k-point, without spin. A cell counts as relaxed if no force is over 0.15 eV/Å. A learned potential proposes how the ions follow a strain or a field, and directions in which it slides are pinned. That can leave one cell's modulus a fifth too high. The moduli are Voigt's averages, an upper bound. Neighbours are counted within 1.32 times the cation's usual distance to its three nearest anions, and their means are over the cations. The mean bond length averages each kind of bond's median. The formation energy is from the elements' crystals and molecules, whose runs had their own cutoff and k-meshes, with no correction. The electrons' responses are plain r²SCAN's. The spectrum is of independent electrons on a finer mesh, with the empty bands raised by HSE06's shift. Tauc's line is fitted where α is 30,000 to 200,000 per cm, and no gap is given where it ends well below the cells' lowest transitions. The index is at 633 nm, from ε∞ in a finite field, with that spectrum's dispersion.", "check_against_measurements": {"summary": "Against measurements on dense films and bulk glasses of oxides and oxynitrides, this method's mean error, and its root-mean-square error in a change, were: density 1% low and 5% (45 cases); Young's modulus 18% low and 21% (29 cases); index 1% high and 3% (34 cases); dielectric constant κ 3% low and 37% (76 cases); Tauc gap 13% low and 23% (31 cases, and 1 with no value). Over amorphous materials of all sorts, they were 1% high and 2% for 50 bond lengths, and 1% high and 13% for 53 coordination numbers. No formation energy or thermal conductivity was compared.", "properties": {"density": {"bar": "met", "least_change_taken_as_resolved": "12%"}, "Young's modulus": {"bar": "missed, with an error in a change of 21% (23% among films), against a bar of 11% and 64% for predicting no change", "least_change_taken_as_resolved": "26%"}, "refractive index": {"bar": "missed, with an error in a change of 4.1% among films, against a bar of 3.5% and 19% for predicting no change", "least_change_taken_as_resolved": "7%"}, "dielectric constant κ": {"bar": "missed, with an error in a change of 37% (45% among films), against a bar of 15% and 90% for predicting no change", "least_change_taken_as_resolved": "57%"}, "Tauc gap": {"bar": "missed, with an error in a change of 23%, against a bar of 9% and 39% for predicting no change", "least_change_taken_as_resolved": "26%"}, "mean bond length": {"bar": "missed, with an error in a change of 2.7% among films, against a bar of 2% and 22% for predicting no change", "least_change_taken_as_resolved": "4%"}, "mean coordination number": {"bar": "missed, with an error in a change of 13% (15% among films), against a bar of 10% and 69% for predicting no change", "least_change_taken_as_resolved": "17%"}}}, "atoms_in_the_cell": {"Al": 14, "Hf": 15, "O": 63, "Zr": 6}, "density_g_per_cm3": 6.778, "youngs_modulus_gpa": 162.994, "mean_coordination": 5.857, "mean_bond_length_angstrom": 2.019, "formation_energy_ev_per_atom": -3.552, "static_dielectric_constant": 16.746, "refractive_index": 1.988, "tauc_gap_ev": 5.53, "bulk_modulus_gpa": 135.745, "shear_modulus_gpa": 62.696, "electronic_dielectric_constant": 3.851, "hse06_gap_between_levels_at_gamma_ev": 5.403, "failures": [], "structure_from_the_learned_potential": {"cubic_cell_side_angstrom": 10.426, "positions_angstrom": {"Al": [[6.027, 5.047, 4.653], [4.517, 5.051, 2.023], [3.379, 4.192, 4.956], [5.557, 7.642, 2.532], [0.475, 8.35, 7.056], [0.508, 5.759, 5.321], [1.51, 4.429, 2.594], [1.81, 1.224, 4.722], [4.62, 2.162, 3.47], [9.342, 5.469, 7.633], [1.774, 9.841, 9.682], [9.041, 9.435, 9.35], [5.382, 0.513, 1.152], [3.267, 7.2, 4.875]], "Hf": [[7.252, 10.148, 3.321], [7.936, 7.894, 5.949], [2.075, 5.17, 7.993], [8.056, 2.335, 8.915], [10.133, 4.397, 0.204], [9.41, 0.624, 6.32], [6.171, 1.832, 6.174], [6.299, 9.906, 8.621], [0.864, 7.437, 0.725], [9.306, 3.357, 4.559], [3.203, 10.042, 6.931], [1.599, 2.006, 8.456], [7.752, 6.517, 9.94], [7.364, 3.13, 1.741], [3.18, 9.678, 2.832]], "O": [[0.388, 9.436, 5.599], [1.986, 4.689, 6.0], [4.005, 1.052, 2.152], [7.482, 0.787, 7.434], [4.127, 8.076, 3.655], [6.999, 7.15, 1.304], [4.33, 6.848, 1.455], [0.894, 3.085, 1.646], [3.201, 3.348, 8.263], [0.996, 1.01, 10.259], [3.024, 10.249, 4.764], [1.724, 9.002, 8.033], [0.476, 6.517, 7.175], [3.947, 5.761, 8.164], [9.631, 4.648, 6.131], [1.072, 5.523, 1.328], [8.348, 4.975, 1.257], [4.82, 8.351, 8.776], [7.057, 8.094, 3.693], [8.084, 2.143, 5.566], [7.668, 4.478, 3.855], [0.871, 3.946, 9.022], [8.223, 9.829, 5.118], [9.809, 6.409, 9.994], [8.706, 4.42, 8.909], [3.653, 8.059, 6.376], [1.984, 6.561, 9.549], [6.367, 3.146, 7.715], [1.536, 7.108, 4.742], [4.986, 0.48, 7.09], [0.329, 4.68, 3.858], [5.836, 1.024, 4.264], [0.1, 9.082, 10.188], [8.129, 0.44, 9.715], [5.323, 0.533, 9.897], [1.943, 1.217, 6.588], [6.574, 3.135, 10.271], [3.013, 2.509, 4.322], [6.364, 8.657, 6.844], [2.702, 8.752, 0.319], [4.275, 5.778, 5.355], [5.776, 5.879, 3.112], [8.277, 6.813, 7.674], [8.969, 2.403, 2.796], [9.107, 2.599, 0.309], [3.132, 4.79, 3.181], [6.883, 1.139, 1.828], [2.902, 0.519, 8.808], [7.57, 8.47, 9.526], [5.4, 3.415, 2.411], [5.491, 9.414, 2.072], [9.395, 9.211, 7.581], [9.389, 7.056, 4.701], [9.708, 7.413, 2.157], [1.585, 8.416, 2.466], [9.941, 1.787, 7.934], [1.339, 0.479, 3.016], [6.072, 5.866, 9.067], [6.697, 6.25, 5.764], [5.176, 3.484, 5.085], [0.105, 1.768, 4.981], [9.204, 10.089, 2.621], [4.129, 4.687, 0.314]], "Zr": [[0.038, 8.702, 3.67], [10.381, 1.289, 1.633], [8.129, 6.383, 2.846], [5.048, 4.006, 9.116], [3.882, 7.063, 9.998], [5.242, 6.975, 7.107]]}}, "structure_relaxed_by_dft": {"cubic_cell_side_angstrom": 10.414, "positions_angstrom": {"Al": [[6.021, 5.037, 4.651], [4.51, 5.044, 2.022], [3.367, 4.186, 4.956], [5.568, 7.628, 2.52], [0.475, 8.344, 7.047], [0.493, 5.762, 5.314], [1.509, 4.419, 2.586], [1.805, 1.2, 4.704], [4.605, 2.154, 3.467], [9.333, 5.455, 7.64], [1.783, 9.839, 9.668], [9.029, 9.422, 9.35], [5.382, 0.527, 1.141], [3.261, 7.193, 4.855]], "Hf": [[7.244, 10.137, 3.314], [7.94, 7.889, 5.954], [2.062, 5.179, 7.985], [8.037, 2.34, 8.911], [10.127, 4.38, 0.216], [9.393, 0.628, 6.316], [6.161, 1.831, 6.168], [6.29, 9.894, 8.607], [0.882, 7.425, 0.721], [9.303, 3.346, 4.557], [3.2, 10.025, 6.917], [1.59, 2.013, 8.43], [7.749, 6.503, 9.931], [7.353, 3.131, 1.751], [3.195, 9.653, 2.801]], "O": [[0.377, 9.428, 5.596], [1.974, 4.692, 5.987], [4.003, 1.053, 2.141], [7.471, 0.791, 7.429], [4.136, 8.061, 3.64], [7.006, 7.149, 1.31], [4.336, 6.832, 1.445], [0.882, 3.073, 1.652], [3.185, 3.358, 8.254], [0.979, 1.014, 10.227], [3.021, 10.225, 4.751], [1.723, 8.989, 8.026], [0.467, 6.516, 7.173], [3.943, 5.753, 8.137], [9.625, 4.637, 6.134], [1.086, 5.508, 1.317], [8.348, 4.968, 1.265], [4.792, 8.375, 8.741], [7.06, 8.084, 3.688], [8.072, 2.148, 5.566], [7.659, 4.461, 3.861], [0.846, 3.952, 8.997], [8.2, 9.832, 5.113], [9.809, 6.395, 9.985], [8.678, 4.42, 8.921], [3.651, 8.055, 6.351], [2.001, 6.559, 9.536], [6.362, 3.15, 7.712], [1.53, 7.112, 4.751], [4.984, 0.472, 7.072], [0.317, 4.692, 3.841], [5.825, 1.027, 4.257], [0.104, 9.072, 10.182], [8.12, 0.439, 9.707], [5.327, 0.567, 9.873], [1.924, 1.209, 6.571], [6.567, 3.143, 10.272], [3.0, 2.503, 4.315], [6.366, 8.65, 6.837], [2.716, 8.758, 0.327], [4.273, 5.778, 5.344], [5.781, 5.865, 3.104], [8.257, 6.795, 7.683], [8.957, 2.391, 2.797], [9.087, 2.587, 0.318], [3.124, 4.792, 3.185], [6.881, 1.14, 1.827], [2.901, 0.528, 8.787], [7.556, 8.457, 9.52], [5.391, 3.41, 2.426], [5.489, 9.406, 2.056], [9.372, 9.195, 7.577], [9.387, 7.033, 4.714], [9.714, 7.396, 2.161], [1.609, 8.371, 2.468], [9.919, 1.802, 7.92], [1.333, 0.444, 3.006], [6.027, 5.892, 9.111], [6.699, 6.244, 5.757], [5.162, 3.483, 5.096], [0.102, 1.75, 4.96], [9.19, 10.068, 2.603], [4.11, 4.646, 0.329]], "Zr": [[0.058, 8.691, 3.654], [10.342, 1.269, 1.614], [8.129, 6.367, 2.857], [5.033, 3.997, 9.112], [3.906, 7.057, 9.971], [5.232, 6.972, 7.079]]}}, "run_times": ["melt and quench on the learned potential PET-MAD-S 1.6 (with VASP's single points, to correct its pressure), 6 runs (98 to 101 atoms): 3,553 to 6,441 s each on 4 vCPUs (AMD EPYC, Intel Xeon).", "r²SCAN+rVV10 relaxation in VASP, 6 runs (98 to 101 atoms): 287 to 472 s each on 16 vCPUs (AMD EPYC).", "r²SCAN response to a field in VASP, 4 runs (98 to 101 atoms): 1,171 to 2,172 s each on 16 vCPUs (AMD EPYC).", "r²SCAN+rVV10 force constants in VASP, 4 runs (98 to 101 atoms): 373 to 695 s each on 16 vCPUs (AMD EPYC, Intel Xeon).", "r²SCAN+rVV10 elastic constants in VASP, 6 runs (98 to 101 atoms): 635 to 1,006 s each on 16 vCPUs (AMD EPYC, Intel Xeon).", "HSE06 levels in VASP, 4 runs (98 to 101 atoms): 140 to 224 s each on 16 vCPUs (AMD EPYC, Intel Xeon).", "r²SCAN optical spectrum in VASP, 4 runs (98 to 101 atoms): 529 to 930 s each on 16 vCPUs (AMD EPYC, Intel Xeon)."]}